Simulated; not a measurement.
{"formula": "CoSbS3", "space_group": "Pnma", "property": "point defect", "of": {"defect": "interstitial Co"}, "method": {"name": "HSE06 supercell at one k-point, with the atoms held where r²SCAN left them after a search in PBEsol, and corrected for its size", "program": "VASP 6.6.1, with our DFT code for the band gap and the permittivities, and pydefect 0.10.1 for the correction"}, "notes": ["Charges from +3 to −1 were calculated, in a supercell of 80 atoms whose images lie 11.1 Å apart. There, at one mean-value k-point, away from Γ, VASP relaxed 30 defect structures with PBEsol, and then, with r²SCAN, the best at each charge that the defect held. A relaxation stops, often at its first step in the second functional, once it is predicted to gain under 4 meV more in the first or 8 meV in the second, and that gain is counted. One that runs out of steps may have up to 50 meV left. The size correction (after Kumagai and Oba) uses a static permittivity of 19 to 62 by axis.", "VASP then ran HSE06 on six of the defect's structures and on the perfect cell, with the atoms held. Those are the states that were stable in r²SCAN or might become so, with any other spin that lay lowest in PBEsol but that neither of the two could hold, and the hybrid hasn't tested any other charge. The valence-band top is the perfect cell's highest level, moved by r²SCAN's step from its k-point to the true top, and the gap of 1.1 eV is HSE06's by our DFT code. These values leave out spin–orbit coupling, which hardly changes the ground state's gap.", "Where Co has a partly filled d or f shell, its levels are less sure, since its structures and spins come from semilocal functionals, and a hybrid too can misplace such a shell.", "Only its likeliest places were calculated, so a lower one may have been missed. Only the nearest neighbours are listed, so longer bonds may be left out.", "HSE06 may make the gap of a non-magnetic compound of Co far too wide, as it does pyrite's by over 1 eV, so levels may lie nearer one edge or both than is given."], "caution": "Some of these results are doubtful; see the notes after them.", "values": {"host_band_gap_eV": 1.05, "stable_charges": [2, 1, 0], "transition_levels": [{"charges": "+2/+1", "above_valence_band_eV": 0.36, "below_conduction_band_eV": 0.69}, {"charges": "+1/0", "above_valence_band_eV": null, "below_conduction_band_eV": null}]}, "structure": {"cell": {"a": 8.502, "b": 3.537, "c": 12.551}, "sites": [["Co", "4c", 0.1565, 0.25, 0.0463], ["Sb", "4c", 0.0191, 0.25, 0.6653], ["S", "4c", 0.1831, 0.25, 0.4925], ["S", "4c", 0.2813, 0.25, 0.2067], ["S", "4c", 0.4991, 0.25, 0.5969]], "relaxed_in": "r²SCAN", "starting_structure": "a calculated one from the Alexandria database"}, "ground_state": {"method": "r²SCAN", "program": "our DFT code", "energy_above_hull_meV_per_atom": 36, "magnetic_order": "none"}, "notes_on_the_results": {"notes": ["A carrier that is widely spread in r²SCAN isn't shown to be localised in the hybrid. In so small a cell its exchange with itself and the size correction then make its level too deep, so that isn't settled.", "As the Fermi level rises through the gap, the defect's charge goes from +2 to +1, then 0. (+2/+1) lies 0.36 eV above the valence-band top and 0.69 eV below the conduction-band bottom. (+1/0) isn't settled, and came out 0.66 eV above the valence-band top and 0.39 eV below the conduction-band bottom. No negative state was found to be stable in the gap (though the crossing (0/−1) lies only 0.37 eV inside the conduction band).", "Counting from the valence-band top, the study from r²SCAN's energies, in the same gap, has (+2/+1) at 0.33 eV; (+1/0) not settled.", "At a charge of +2, with three unpaired electrons and 83% of the atoms' spin on one Co, it has 5 S at 2.27 to 2.58 Å, 1 Co at 2.56 Å and 1 Sb at 2.61 Å. At a charge of +1, with two unpaired electrons and 83% of the atoms' spin on one Co, it has 5 S at 2.31 to 2.74 Å, 1 Sb at 2.50 Å and 1 Co at 2.75 Å. At a charge of 0, with three unpaired electrons and 80% of the atoms' spin on two Co, it has 5 S at 2.30 to 2.71 Å, 1 Sb at 2.52 Å and 1 Co at 2.74 Å.", "In HSE06 some of the charge is in a band at a charge of +3, so that state is left out.", "In r²SCAN another spin lay about as low at a charge of +2. The hybrid may not have been run with that spin, so such a charge may be more stable than it seems here.", "The remaining notes are on the crystal's structure and ground state.", "In r²SCAN, a gap as narrow as this crystal's is often half the real one, or less."], "on_the_method": {"known_error": "This sort of defect wasn't checked systematically, but donors' levels deeper than 0.1 eV were 0.3 eV from measured ones on average, and anion vacancies' 0.5 eV."}}, "run_times": {"this_property": ["Our DFT code, r²SCAN single point (20 atoms, 32 k-points): 16 s on 4 vCPUs (Intel Xeon).", "Our DFT code, r²SCAN single point (20 atoms, 165 k-points): 17 s on 16 vCPUs (Intel Xeon).", "Our DFT code, HSE06 single point with band energies (20 atoms, 48 k-points, bands at 5 k-points): 94 s on 32 vCPUs (AMD EPYC).", "Our DFT code, r²SCAN single point with band energies (20 atoms, 64 k-points, bands at 4 k-points): 33 s on 4 vCPUs (Intel Xeon).", "Our DFT code, r²SCAN DFPT Γ-point phonons, permittivity and Born charges with their ground state (20 atoms, 60 k-points, further k-points of its own for the field's response): 5.7 min on 16 vCPUs (Intel Xeon).", "Our DFT code, r²SCAN DFPT Γ-point phonons with their ground state (20 atoms, 240 k-points): 4.7 min on 16 vCPUs (Intel Xeon).", "pydefect, finite-size charge corrections, 35 runs: 2 to 3 s each on 4 vCPUs, summing to 84 s.", "Its runs, timed or not, include those on the perfect crystal, and the semilocal search for the defect's structures."]}}